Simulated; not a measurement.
{"formula": "MnSn(BO3)2", "space_group": "R-3", "property": "relaxed structure and formation energy", "method": {"name": "r²SCAN+U (U = 1.7 eV on Mn)", "program": "dft", "known_error": "On oxides and halides with a U in our tests, it missed measured formation enthalpies by 0.03 eV per atom and volumes by 1% on average. Its competing phases and elements may have used any of our builds. Put on one zero, their energies agreed within 0.13 meV per atom in nine of ten, but about one magnetic run in fifty ended in another state."}, "notes": ["A learned potential took the relaxation's first steps, and DFT finished it. No distortion of lower symmetry was looked for, except any that an order of spins or orbitals brings, so the crystal may be unstable against one.", "The values with spin–orbit coupling rest on a further run, with no atom moved and the spins started along c. All the others leave it out.", "The hull is built from a list of measured and predicted phases of these elements, in the same method. Most of those were relaxed by a learned potential and then loosely by DFT, which in a few left the potential's cell as it was.", "The energies of the metals with a U, and of O₂, F₂ and Cl₂, each have a shift that is fitted to measured formation enthalpies.", "Our list of phases has no other structure of this formula, so none was compared.", "Its gap is called direct or indirect in the zone of the magnetic cell, which is twice as large as the crystal's primitive cell and folds its bands.", "In our tests on oxides of divalent Mn or Ni, the gap in r²SCAN with a U was mostly too narrow, by up to 1.8 eV.", "r²SCAN+U can choose the wrong magnetic order, or give one to a crystal that really has none."], "values": {"formation_energy_eV_per_atom": -2.384, "energy_above_hull_meV_per_atom": 0, "band_gap_eV": 3.13, "gap_is_direct": true, "least_direct_gap_eV": 3.13, "density_g_per_cm3": 4.77, "volume_Å3_per_atom": 10.13, "magnetic_order": "antiferromagnetic", "kind_of_order_is_decided_in_this_method": true, "net_moment_μB_per_formula_unit": 0.0, "formation_energy_with_spin_orbit_eV_per_atom": -2.381, "band_gap_with_spin_orbit_eV": 3.13, "dimensions_of_bonding": 3, "is_polar": false, "nearest_neighbours_Å": {"B–O": 1.38, "Sn–O": 2.07, "Mn–O": 2.21}, "neighbours": {"Mn": "6 O at 2.21 Å [MnO₆ octahedron]", "Sn": "6 O at 2.07 Å [SnO₆ octahedron]", "B": "3 O at 1.38 Å", "O": "1 B at 1.38 Å, 1 Sn at 2.07 Å and 1 Mn at 2.21 Å"}, "shortest_distances_of_other_pairs_Å": {"Mn–Sn": 3.76}, "lowest_mixture_of_other_formulas": [{"formula": "Mn4B6O13", "space_group": "I-43m", "share_of_atoms": 0.46, "formation_energy_eV_per_atom": -2.493, "structure_is_by_analogy": true}, {"formula": "SnO2", "space_group": "P4_2/mnm", "share_of_atoms": 0.3, "formation_energy_eV_per_atom": -1.968, "structure_is_from": "the Materials Project"}, {"formula": "MnB4O7", "space_group": "Pbca", "share_of_atoms": 0.24, "formation_energy_eV_per_atom": -2.604, "structure_is_from": "the Materials Project"}], "energy_above_that_mixture_meV_per_atom": -22}, "measured": ["Measured at an unlisted temperature: a = 4.781 Å and c = 15.381 Å (Cooper et al., The Canadian Mineralogist 32, 903, 1994; COD 9004344). The relaxed volume is 0.2% smaller. In the measured cell, the relaxed fractional coordinates put every atom within 0.02 Å of its measured place.", "Measured: density 4.81 g/cm³ (tusionite).", "Measured: density 4.73 g/cm³ (tusionite).", "Measured: density 4.73 g/cm³ (tusionite, dolomite type, measured specific gravity).", "Measured: saturation moment per atom 0.502 μB (powder, in a saturating field, 1.8 K, saturation magnetization in fields up to 14 T).", "Measured: volume 10.15 Å³/atom (diffraction)."], "structure": {"cell": {"a": 4.784, "c": 15.337}, "sites": [["Mn", "3a", 0, 0, 0], ["Sn", "3b", 0, 0, 0.5], ["B", "6c", 0, 0, 0.2449], ["O", "18f", 0.0132, 0.2941, 0.2459]], "relaxed_in": "r²SCAN+U (U = 1.7 eV on Mn)", "before_relaxation": {"source": "a measured one from the Crystallography Open Database", "space_group": "R-3", "cell": {"a": 4.781, "c": 15.381}, "sites": [["Mn", "3a", 0, 0, 0], ["Sn", "3b", 0, 0, 0.5], ["B", "6c", 0, 0, 0.2444], ["O", "18f", 0.0155, 0.2955, 0.2453]]}}, "notes_on_the_results": {"notes": ["Through its 6 O, Mn shares corners with 6 Sn and 6 B. Through its 6 O, Sn shares corners with 6 Mn and 6 B. Through its 3 O, B shares corners with 3 Mn and 3 Sn.", "The formation energy is relative to Mn's fitted energy, grey Sn, α-rhombohedral B and O₂'s fitted energy.", "The relaxed crystal is itself among the listed phases, one from the Materials Project, and the Materials Project or the COD lists a sample in its space group.", "Occupations of the d shells' natural orbitals, out of 1 for each spin, with U = 1.7 eV on Mn: Mn, majority 1.00 × 3, 0.99 × 2 and minority 0.08 × 2, 0.02, 0.01 × 2."]}, "run_times": {"relaxation_and_ground_state": ["r²SCAN+U single point, 6 runs (spin-polarised): from 6 s (10 atoms, 100 k-points) to 17 s (10 atoms, 432 k-points) on 4 vCPUs, summing to 50 s.", "r²SCAN+U single point, 3 runs (20 atoms, spin-polarised): from 5 s (64 k-points, light settings) to 13 s (216 k-points) on 16 vCPUs (AMD EPYC), summing to 24 s.", "r²SCAN+U relaxation (10 atoms, 100 k-points, spin-polarised, 6 steps): 5 s on 16 vCPUs (AMD EPYC).", "r²SCAN+U single point with band energies, 3 runs (20 atoms, spin-polarised): from 8 s (32 k-points, bands at 13 k-points) to 20 s (216 k-points, bands at 186 k-points) on 16 vCPUs (AMD EPYC), summing to 37 s.", "r²SCAN+U+SOC single point with band energies (20 atoms, 32 k-points, bands at 13 k-points): 4.5 min on 4 vCPUs (Intel Xeon).", "Together these used 39 vCPU-minutes."]}}